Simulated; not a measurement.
{"formula": "Ag2PtF6", "space_group": "R-3", "property": "infrared spectrum", "method": {"name": "r²SCAN+rVV10, from the harmonic vibrations at Γ and the Born charges, with the response to a field in r²SCAN", "program": "dft", "known_error": "In our tests of r²SCAN on 200 measured infrared and Raman lines of 41 crystals, half of the frequencies were within 1.6% and nine in ten within 7%, soft ones worst, but no intensity was compared with a measurement."}, "notes": ["By symmetry, the optical modes are 4Ag + 4Eg, seen in Raman spectra alone; and 4Au + 4Eu, seen in infrared spectra alone.", "Only a few kinds of bond are examined in naming a mode's motion, so it may also stretch others.", "The lines are at their harmonic, transverse frequencies. Stability away from Γ wasn't calculated. Intensities are areas, averaged over directions and for a mole of the formula as it's written. A relative one has the largest as 100, and is null where symmetry forbids the line. Brackets give the direction of the field that is absorbed. Only the main shares of the kinetic energy are given.", "The values leave out spin–orbit coupling.", "The remaining notes are on the crystal's structure and ground state.", "r²SCAN+rVV10 puts Cu's and Ag's filled d levels too high, so such a compound's gap is typically 1 to 2 eV too narrow, and can close."], "caution": "The crystal's structure or ground state is in some doubt; see the notes after the results.", "values": {"infrared_active_lines": 8, "strongest_line_cm-1": 566, "its_intensity_km_per_mol": 676, "total_intensity_km_per_mol": 1253, "highest_polar_longitudinal_frequency_cm-1": 604, "lines": [{"frequency_cm-1": 53, "symmetry": "Ag", "relative_intensity": null, "raman_active": true, "kinetic_energy": "Ag 98%"}, {"frequency_cm-1": 73, "symmetry": "Au (∥ c)", "relative_intensity": 5, "raman_active": false, "kinetic_energy": "Ag 58%, Pt 31%"}, {"frequency_cm-1": 78, "symmetry": "Eg", "relative_intensity": null, "raman_active": true, "kinetic_energy": "Ag 70%, F 30%"}, {"frequency_cm-1": 117, "symmetry": "Eu (⊥ c)", "relative_intensity": 18, "raman_active": false, "kinetic_energy": "Ag 58%, Pt 30%"}, {"frequency_cm-1": 126, "symmetry": "Eg", "relative_intensity": null, "raman_active": true, "kinetic_energy": "F 72%, Ag 28%", "motion": "turns PtF₆ groups"}, {"frequency_cm-1": 158, "symmetry": "Ag", "relative_intensity": null, "raman_active": true, "kinetic_energy": "F 98%", "motion": "turns PtF₆ groups"}, {"frequency_cm-1": 218, "symmetry": "Ag", "relative_intensity": null, "raman_active": true, "kinetic_energy": "F 99%", "motion": "bends PtF₆ groups"}, {"frequency_cm-1": 219, "symmetry": "Eu (⊥ c)", "relative_intensity": 0, "raman_active": false, "kinetic_energy": "F 99%", "motion": "bends PtF₆ groups"}, {"frequency_cm-1": 241, "symmetry": "Au (∥ c)", "relative_intensity": 8, "raman_active": false, "kinetic_energy": "F 86%", "motion": "bends PtF₆ groups"}, {"frequency_cm-1": 250, "symmetry": "Eg", "relative_intensity": null, "raman_active": true, "kinetic_energy": "F 97%", "motion": "bends PtF₆ groups"}, {"frequency_cm-1": 301, "symmetry": "Eu (⊥ c)", "relative_intensity": 21, "raman_active": false, "kinetic_energy": "F 86%", "motion": "bends PtF₆ groups"}, {"frequency_cm-1": 302, "symmetry": "Au (∥ c)", "relative_intensity": 0, "raman_active": false, "kinetic_energy": "F 99%", "motion": "bends PtF₆ groups"}, {"frequency_cm-1": 546, "symmetry": "Au (∥ c)", "relative_intensity": 33, "raman_active": false, "kinetic_energy": "F 83%, Pt 17%", "motion": "stretches Pt–F antisymmetrically"}, {"frequency_cm-1": 564, "symmetry": "Eg", "relative_intensity": null, "raman_active": true, "kinetic_energy": "F 100%", "motion": "stretches Pt–F antisymmetrically"}, {"frequency_cm-1": 566, "symmetry": "Eu (⊥ c)", "relative_intensity": 100, "raman_active": false, "kinetic_energy": "F 81%, Pt 19%", "motion": "stretches Pt–F antisymmetrically"}, {"frequency_cm-1": 576, "symmetry": "Ag", "relative_intensity": null, "raman_active": true, "kinetic_energy": "F 100%", "motion": "stretches Pt–F symmetrically"}]}, "structure": {"cell": {"a": 6.052, "c": 11.534}, "sites": [["Ag", "6c", 0, 0, 0.2899], ["Pt", "3a", 0, 0, 0], ["F", "18f", 0.0412, 0.2926, 0.0879]], "relaxed_in": "r²SCAN+rVV10", "starting_structure": "a calculated one, made by putting other elements into a structure from the Materials Project or the Crystallography Open Database and relaxing it with the learned potential PET-OMat"}, "ground_state": {"method": "r²SCAN+rVV10", "program": "dft", "energy_above_hull_meV_per_atom": 0, "magnetic_order": "none"}, "notes_on_the_results": {"notes": ["The Born charges, as means over directions and each element's atoms, are 1.42 for Ag, 2.85 for Pt and −0.95 for F. A line's dipole needn't follow from the mean Born charges, since their principal values run from −1.58 to −0.59 for F.", "The remaining notes are on the crystal's structure and ground state.", "The crystal's relaxation moved far from the starting structure."]}, "run_times": {"this_property": ["r²SCAN+rVV10 finite-difference Γ-point phonons with their ground state (9 atoms, 162 k-points): 41 s on 16 vCPUs (AMD EPYC).", "r²SCAN DFPT permittivity and Born charges with their ground state (9 atoms, 162 k-points, further k-points of its own for the field's response): 11 s on 16 vCPUs (AMD EPYC).", "Together these used 14 vCPU-minutes."]}}